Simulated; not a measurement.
{"formula": "Li2BaGeTeSe3", "space_group": "Cm", "property": "band gap", "method": {"name": "HSE06, without phonons or spin–orbit coupling, but for the values that name the coupling", "program": "dft", "known_error": "In our tests on 150 semiconductors to which it gave 1 to 4 eV, HSE06 missed the measured gap by 0.3 eV on average, and was up to about 1 eV too narrow in ionic ones."}, "notes": ["The change that spin–orbit coupling makes to the gap is from HSE06 made self-consistent with it.", "Coordinates of k are in the reciprocal axes of the conventional cell."], "structure": {"cell": {"a": 8.482, "b": 9.884, "c": 6.609, "beta": 129.01}, "sites": [["Li", "4b", 0, 0.237, 0], ["Ba", "2a", 0.4906, 0, 0.516], ["Ge", "2a", 0.9611, 0, 0.4766], ["Te", "2a", 0.3322, 0, 0.8945], ["Se", "2a", 0.9445, 0, 0.106], ["Se", "4b", 0.3076, 0.3046, 0.4892]], "relaxed_in": "r²SCAN+rVV10", "starting_structure": "a calculated one from the Open Quantum Materials Database"}, "values": {"band_gap_eV": 1.79, "gap_type": "direct", "valence_top_at": "zone-boundary point k = (1, 0, −0.5)", "conduction_bottom_at": "zone-boundary point k = (1, 0, −0.5)", "least_direct_gap_eV": 1.79, "band_gap_with_spin_orbit_eV": 1.77, "least_direct_gap_with_spin_orbit_eV": 1.77}, "ground_state": {"method": "r²SCAN+rVV10", "program": "dft", "energy_above_hull_meV_per_atom": 15, "band_gap_eV": 1.29, "band_gap_with_spin_orbit_eV": 1.27, "magnetic_order": "none"}, "run_times": {"this_property": ["HSE06 single point, 2 runs (8 atoms): 14 s (16 k-points) and 22 s (4×4×4 k-mesh) on 16 vCPUs (Intel Xeon).", "HSE06+SOC single point (8 atoms, 16 k-points): 61 s on 16 vCPUs (Intel Xeon).", "Together these used 26 vCPU-minutes."]}}